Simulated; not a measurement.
{"formula": "CaSiO3", "space_group": "P-1", "property": "point defect", "of": {"defect": "interstitial O"}, "method": {"name": "DD-RSH-CAM supercell at one k-point, with the atoms held where r²SCAN left them after a search in PBEsol, and corrected for its size", "program": "VASP 6.6.1, with our DFT code for the band gap and the permittivities, and pydefect 0.10.1 for the correction", "known_error": "This sort of defect wasn't checked systematically, but donors' levels deeper than 0.1 eV were 0.4 eV from measured ones on average, and anion vacancies' 0.2 eV."}, "notes": ["Charges from +2 to −2 were calculated, in a supercell of 60 atoms whose images lie 9.5 Å apart. There, at one mean-value k-point, away from Γ, VASP relaxed 16 defect structures with PBEsol, and then, with r²SCAN, the best at each charge that the defect held. A relaxation stops, often at its first step in the second functional, once it is predicted to gain under 4 meV more in the first or 8 meV in the second, and that gain is counted. One that runs out of steps may have up to 50 meV left. The size correction (after Kumagai and Oba) uses a static permittivity of 6.8 to 7.3 by axis.", "Each charge's spin was chosen at a k-point that splits degenerate levels, and in PBEsol unless another came close there, so a higher one may be the true one. Only its likeliest places were calculated, so a lower one may have been missed. Only the nearest neighbours are listed, so longer bonds may be left out.", "The remaining notes are on the crystal's structure and ground state.", "The gap in r²SCAN is typically 20 to 30% too narrow, by our tests."], "caution": "Some of these results are doubtful; see the notes after them.", "structure": {"cell": {"a": 7.075, "b": 7.32, "c": 7.925, "alpha": 103.42, "beta": 95.33, "gamma": 90.05}, "sites": [["Ca", "2i", 0.0289, 0.2509, 0.0054], ["Ca", "2i", 0.2602, 0.9235, 0.6996], ["Ca", "2i", 0.2633, 0.4293, 0.7039], ["Si", "2i", 0.2302, 0.5462, 0.3152], ["Si", "2i", 0.2308, 0.1119, 0.3149], ["Si", "2i", 0.4434, 0.7763, 0.103], ["O", "2i", 0.0346, 0.5634, 0.1983], ["O", "2i", 0.0357, 0.036, 0.1963], ["O", "2i", 0.2348, 0.1266, 0.5183], ["O", "2i", 0.2358, 0.6328, 0.5199], ["O", "2i", 0.2724, 0.3208, 0.2801], ["O", "2i", 0.2998, 0.731, 0.9288], ["O", "2i", 0.3298, 0.2267, 0.9021], ["O", "2i", 0.4063, 0.6293, 0.2296], ["O", "2i", 0.4075, 0.9877, 0.2273]], "relaxed_in": "r²SCAN", "starting_structure": "a measured one from the Crystallography Open Database"}, "values": {"host_band_gap_eV": 9.05, "stable_charges": [2, 1, 0, -2], "transition_levels": [{"charges": "+2/+1", "above_valence_band_eV": 1.93, "below_conduction_band_eV": 7.13}, {"charges": "+1/0", "above_valence_band_eV": 2.88, "below_conduction_band_eV": 6.18}, {"charges": "0/-2", "above_valence_band_eV": 5.07, "below_conduction_band_eV": 3.98}]}, "ground_state": {"method": "r²SCAN", "program": "our DFT code", "energy_above_hull_meV_per_atom": 0, "magnetic_order": "none"}, "notes_on_the_results": {"notes": ["VASP then ran DD-RSH-CAM on five of the defect's structures and on the perfect cell, with the atoms held. Those are the states that were stable in r²SCAN or might become so, and the hybrid hasn't tested any other charge. The valence-band top is the perfect cell's highest level, moved by r²SCAN's step from its k-point to the true top, and the gap of 9.1 eV is DD-RSH-CAM's by our DFT code. DD-RSH-CAM's share of exact exchange falls from 100% at short range to 37% at long range, which is the inverse of the crystal's electronic permittivity, and is half way between at 0.3 Å.", "As the Fermi level rises through the gap, the defect's charge goes from +2 to +1, then 0, then −2. (+2/+1) lies 1.93 eV above the valence-band top and 7.13 eV below the conduction-band bottom. (+1/0) lies 2.88 eV above the valence-band top and 6.18 eV below the conduction-band bottom. (0/−2) lies 5.07 eV above the valence-band top and 3.98 eV below the conduction-band bottom. It takes more than one electron at once (negative U), and there the charge −1 lies 0.33 eV higher.", "Counting from the valence-band top, the study from r²SCAN's energies, in HSE06's gap of 6.7 eV, has (+2/+1) at 0.43 eV; (+1/0) at 1.19 eV; (0/−2) at 3.28 eV. That puts (+2/+1) 6.23 eV, (+1/0) 5.47 eV and (0/−2) 3.38 eV below HSE06's conduction-band bottom.", "At a charge of −2, it has 2 Si at 1.76 Å and 1 Ca at 2.35 Å. At a charge of 0, it has 1 O at 1.53 Å. At a charge of +1, with one unpaired electron and 76% of the atoms' spin on one O, it has 1 O at 1.39 Å. At a charge of +2, it has 2 O at 1.49 Å, and 2 O atoms have moved 0.7 to 0.8 Å off their sites.", "At a charge of +1, DD-RSH-CAM leaves a force of 2.6 eV/Å, net of any in the perfect cell, on an atom, so that state might gain up to some tenths of an eV by relaxing.", "In the study in r²SCAN, the last hole at a charge of +2 and +1 is bound hardly more deeply, if at all, than one that traps itself in the perfect crystal, which gains 1.13 eV with its self-interaction avoided. So it may belong or pass to the host, and those charges may not be stable. In our tests on nine oxides of Zn, Cd or main-group metals, DD-RSH-CAM's gap was always wider than the measured one, by 0.7 eV on average. So this gap may be too wide, and levels may lie nearer one edge or both than is given."]}, "run_times": {"this_property": ["Our DFT code, r²SCAN DFPT permittivity and Born charges with their ground state (30 atoms, 24 k-points, further k-points of its own for the field's response): 25 s on 16 vCPUs (AMD EPYC).", "Our DFT code, RPA@r²SCAN dielectric matrix at one q-point with its ground state (30 atoms, 2 k-points, 1,658 empty bands, 150 eV screening cutoff): 55 s on 16 vCPUs (AMD EPYC).", "Our DFT code, DD-RSH-CAM single point (30 atoms, 18 k-points): 3.3 min on 16 vCPUs (AMD EPYC).", "Our DFT code, DD-RSH-CAM's screened stand-in single point with band energies (30 atoms, 18 k-points, bands at 1 k-point): 3.1 min on 16 vCPUs (AMD EPYC).", "Our DFT code, r²SCAN single point (30 atoms, 24 k-points): 17 s on 4 vCPUs (AMD EPYC).", "Our DFT code, HSE06 single point with band energies (30 atoms, 18 k-points, bands at 1 k-point): 2.3 min on 16 vCPUs (AMD EPYC).", "Our DFT code, r²SCAN single point with band energies (30 atoms, 48 k-points, bands at 4 k-points): 10 s on 16 vCPUs (AMD EPYC).", "Our DFT code, r²SCAN DFPT Γ-point phonons, permittivity and Born charges with their ground state (30 atoms, 24 k-points, further k-points of its own for the field's response): 79 s on 16 vCPUs (Intel Xeon).", "pydefect, finite-size charge corrections, 20 runs: 2 to 6 s each on 4 vCPUs, summing to 49 s.", "Its runs, timed or not, include those on the perfect crystal, and the semilocal search for the defect's structures."]}}